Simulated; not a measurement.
{"series": "The ions of MoFₙCl, in the gas", "what_changes": "the number of F ligands, n", "about": "These values are gathered from the members' own records, and the series may have further members that aren't given here. A pair of members is compared in the methods that have both. The methods disagree on it if two put it in opposite orders, each by more than any stated margin, and it's otherwise too close to tell if one is within that margin. Signs are counted likewise. A percentage is null where the mean size is within the margin. Agreement between methods doesn't show that they're right.", "quantities": [{"quantity": "the vertical ionisation energy, in eV", "methods_and_checks": ["Single points in PySCF, in a triple-zeta basis with diffuse functions (quadruple zeta for CCSD(T)), on ωB97X-D3(BJ) structures, with a shared spin–orbit shift and, unless the value is vertical, zero-point energy. A member may never have been made. The check that follows covers only the members that are marked as within it. On 24 measured vertical ionisation energies of transition metals' compounds (d⁰ and d¹⁰ halides and oxides, metallocenes and two carbonyls), ωB97M-V is off by a mean of 0.22 eV (2.3%), which passes the limit of 5% that was set beforehand, as do its trends."], "members": [{"member": "MoCl", "ωB97M-V": 8.03, "PBE0-D3(BJ)": 8.19, "r²SCAN-D4": 8.35, "B2GP-PLYP-D3(BJ)": 8.07, "CCSD(T)": 8.17}, {"member": "MoFCl", "note": "In r²SCAN-D4, MoFCl⁺ at the neutral's structure slid away from the electronic state that it started in.", "ωB97M-V": 8.89, "PBE0-D3(BJ)": 8.97, "r²SCAN-D4": 8.83, "B2GP-PLYP-D3(BJ)": 8.93, "CCSD(T)": 9.02}, {"member": "MoF2Cl", "ωB97M-V": 9.68, "PBE0-D3(BJ)": 9.65, "r²SCAN-D4": 9.36, "B2GP-PLYP-D3(BJ)": 9.54, "CCSD(T)": 9.61}, {"member": "MoF3Cl", "note": "CCSD(T) is unsure, since its triples move it by 0.62 eV for this value.", "ωB97M-V": 9.8, "PBE0-D3(BJ)": 9.69, "r²SCAN-D4": 9.3, "B2GP-PLYP-D3(BJ)": 9.51, "CCSD(T)": 9.62}, {"member": "MoF4Cl", "note": "CCSD(T) is unsure, since its triples move it by 0.79 eV for this value.", "ωB97M-V": 10.3, "PBE0-D3(BJ)": 10.09, "r²SCAN-D4": 9.58, "B2GP-PLYP-D3(BJ)": 9.81, "CCSD(T)": 10.02}, {"member": "MoF5Cl", "ωB97M-V": 12.82, "PBE0-D3(BJ)": 12.77, "r²SCAN-D4": 12.63, "B2GP-PLYP-D3(BJ)": 12.75, "CCSD(T)": 12.81}], "agreement": {"margin": 0.05, "all methods": {"on_each_member's_sign": {"agree": 6, "disagree": 0}, "on_each_pair's_order": {"agree": 14, "disagree": 1}}, "PBE0-D3(BJ) against ωB97M-V": {"on_each_member's_sign": {"agree": 6, "disagree": 0}, "on_each_pair's_order": {"agree": 14, "disagree": 0, "too_close_to_tell": 1}, "mean_difference": -0.0267, "mean_absolute_difference_as_percent_of_the_mean_size": 1.1, "mean_absolute_difference_in_changes_between_members_as_percent_of_their_mean_size": 8.6}, "r²SCAN-D4 against ωB97M-V": {"on_each_member's_sign": {"agree": 6, "disagree": 0}, "on_each_pair's_order": {"agree": 14, "disagree": 1}, "mean_difference": -0.245, "mean_absolute_difference_as_percent_of_the_mean_size": 3.5, "mean_absolute_difference_in_changes_between_members_as_percent_of_their_mean_size": 23.5}, "B2GP-PLYP-D3(BJ) against ωB97M-V": {"on_each_member's_sign": {"agree": 6, "disagree": 0}, "on_each_pair's_order": {"agree": 14, "disagree": 0, "too_close_to_tell": 1}, "mean_difference": -0.152, "mean_absolute_difference_as_percent_of_the_mean_size": 1.8, "mean_absolute_difference_in_changes_between_members_as_percent_of_their_mean_size": 13.1}, "CCSD(T) against ωB97M-V": {"on_each_member's_sign": {"agree": 6, "disagree": 0}, "on_each_pair's_order": {"agree": 14, "disagree": 0, "too_close_to_tell": 1}, "mean_difference": -0.045, "mean_absolute_difference_as_percent_of_the_mean_size": 1.4, "mean_absolute_difference_in_changes_between_members_as_percent_of_their_mean_size": 10.9}}}, {"quantity": "the adiabatic ionisation energy, in eV", "methods_and_checks": ["Single points in PySCF, in a triple-zeta basis with diffuse functions (quadruple zeta for CCSD(T)), on ωB97X-D3(BJ) structures, with a shared spin–orbit shift and, unless the value is vertical, zero-point energy. A member may never have been made. Each ion has the lowest form that any start reached. Other isomers weren't searched for, and may lie lower. The check that follows covers only the members that are marked as within it. On 23 measured adiabatic ionisation energies of transition metals' compounds (small oxides, carbonyls, Cp compounds and three monofluorides), ωB97M-V is off by a mean of 0.22 eV (2.9%), which passes the limit of 5% that was set beforehand, as do its trends."], "members": [{"member": "MoCl", "ωB97M-V": 7.99, "PBE0-D3(BJ)": 8.14, "r²SCAN-D4": 8.31, "B2GP-PLYP-D3(BJ)": 8.03, "CCSD(T)": 8.14}, {"member": "MoFCl", "ωB97M-V": 8.75, "PBE0-D3(BJ)": 8.74, "r²SCAN-D4": 8.64, "B2GP-PLYP-D3(BJ)": 8.67, "CCSD(T)": 8.71}, {"member": "MoF2Cl", "ωB97M-V": 9.28, "PBE0-D3(BJ)": 9.24, "r²SCAN-D4": 9.04, "B2GP-PLYP-D3(BJ)": 9.18, "CCSD(T)": 9.25}, {"member": "MoF3Cl", "ωB97M-V": 9.41, "PBE0-D3(BJ)": 9.29, "r²SCAN-D4": 9.03, "B2GP-PLYP-D3(BJ)": 9.23, "CCSD(T)": 9.32}, {"member": "MoF4Cl", "ωB97M-V": 9.94, "PBE0-D3(BJ)": 9.76, "r²SCAN-D4": 9.38, "B2GP-PLYP-D3(BJ)": 9.62, "CCSD(T)": 9.77}, {"member": "MoF5Cl", "ωB97M-V": 11.46, "PBE0-D3(BJ)": 11.5, "r²SCAN-D4": 11.54, "B2GP-PLYP-D3(BJ)": 11.5, "CCSD(T)": 11.52}], "agreement": {"margin": 0.05, "all methods": {"on_each_member's_sign": {"agree": 6, "disagree": 0}, "on_each_pair's_order": {"agree": 14, "disagree": 0, "too_close_to_tell": 1}}, "PBE0-D3(BJ) against ωB97M-V": {"on_each_member's_sign": {"agree": 6, "disagree": 0}, "on_each_pair's_order": {"agree": 14, "disagree": 0, "too_close_to_tell": 1}, "mean_difference": -0.0267, "mean_absolute_difference_as_percent_of_the_mean_size": 1.0, "mean_absolute_difference_in_changes_between_members_as_percent_of_their_mean_size": 10.3}, "r²SCAN-D4 against ωB97M-V": {"on_each_member's_sign": {"agree": 6, "disagree": 0}, "on_each_pair's_order": {"agree": 14, "disagree": 0, "too_close_to_tell": 1}, "mean_difference": -0.148, "mean_absolute_difference_as_percent_of_the_mean_size": 3.0, "mean_absolute_difference_in_changes_between_members_as_percent_of_their_mean_size": 28.1}, "B2GP-PLYP-D3(BJ) against ωB97M-V": {"on_each_member's_sign": {"agree": 6, "disagree": 0}, "on_each_pair's_order": {"agree": 14, "disagree": 0, "too_close_to_tell": 1}, "mean_difference": -0.1, "mean_absolute_difference_as_percent_of_the_mean_size": 1.3, "mean_absolute_difference_in_changes_between_members_as_percent_of_their_mean_size": 11.8}, "CCSD(T) against ωB97M-V": {"on_each_member's_sign": {"agree": 6, "disagree": 0}, "on_each_pair's_order": {"agree": 15, "disagree": 0}, "mean_difference": -0.02, "mean_absolute_difference_as_percent_of_the_mean_size": 1.0, "mean_absolute_difference_in_changes_between_members_as_percent_of_their_mean_size": 9.8}}}, {"quantity": "the adiabatic electron affinity, in eV", "methods_and_checks": ["Single points in PySCF, in a triple-zeta basis with diffuse functions (quadruple zeta for CCSD(T)), on ωB97X-D3(BJ) structures, with a shared spin–orbit shift and, unless the value is vertical, zero-point energy. A member may never have been made. Each ion has the lowest form that any start reached. Other isomers weren't searched for, and may lie lower. The check that follows covers only the members that are marked as within it. On 36 measured adiabatic electron affinities of transition metals' compounds (mostly oxides and carbonyls, with only two halides), ωB97M-V is off by a mean of 0.20 eV (9.8%), which passes the limit of 12% that was set beforehand, as do its trends."], "members": [{"member": "MoCl", "note": "The quintet of MoCl⁻ lies too close to its septet to be sure of its spin.", "ωB97M-V": 1.12, "PBE0-D3(BJ)": 1.14, "r²SCAN-D4": 1.17, "B2GP-PLYP-D3(BJ)": 1.08, "CCSD(T)": 1.23}, {"member": "MoFCl", "ωB97M-V": 1.84, "PBE0-D3(BJ)": 1.91, "r²SCAN-D4": 1.87, "B2GP-PLYP-D3(BJ)": 1.89, "CCSD(T)": 1.97}, {"member": "MoF2Cl", "ωB97M-V": 1.69, "PBE0-D3(BJ)": 1.65, "r²SCAN-D4": 1.61, "B2GP-PLYP-D3(BJ)": 1.68, "CCSD(T)": 1.74}, {"member": "MoF3Cl", "ωB97M-V": 2.52, "PBE0-D3(BJ)": 2.37, "r²SCAN-D4": 2.24, "B2GP-PLYP-D3(BJ)": 2.43, "CCSD(T)": 2.57}, {"member": "MoF4Cl", "ωB97M-V": 3.7, "PBE0-D3(BJ)": 3.5, "r²SCAN-D4": 3.23, "B2GP-PLYP-D3(BJ)": 3.53, "CCSD(T)": 3.66}, {"member": "MoF5Cl", "note": "CCSD(T) is unsure, since its triples move it by 0.60 eV for this value.", "ωB97M-V": 4.54, "PBE0-D3(BJ)": 4.26, "r²SCAN-D4": 3.86, "B2GP-PLYP-D3(BJ)": 4.19, "CCSD(T)": 4.39}], "agreement": {"margin": 0.05, "all methods": {"on_each_member's_sign": {"agree": 6, "disagree": 0}, "on_each_pair's_order": {"agree": 15, "disagree": 0}}, "PBE0-D3(BJ) against ωB97M-V": {"on_each_member's_sign": {"agree": 6, "disagree": 0}, "on_each_pair's_order": {"agree": 15, "disagree": 0}, "mean_difference": -0.0967, "mean_absolute_difference_as_percent_of_the_mean_size": 4.9, "mean_absolute_difference_in_changes_between_members_as_percent_of_their_mean_size": 10.6}, "r²SCAN-D4 against ωB97M-V": {"on_each_member's_sign": {"agree": 6, "disagree": 0}, "on_each_pair's_order": {"agree": 15, "disagree": 0}, "mean_difference": -0.238, "mean_absolute_difference_as_percent_of_the_mean_size": 10.3, "mean_absolute_difference_in_changes_between_members_as_percent_of_their_mean_size": 22.5}, "B2GP-PLYP-D3(BJ) against ωB97M-V": {"on_each_member's_sign": {"agree": 6, "disagree": 0}, "on_each_pair's_order": {"agree": 15, "disagree": 0}, "mean_difference": -0.102, "mean_absolute_difference_as_percent_of_the_mean_size": 4.6, "mean_absolute_difference_in_changes_between_members_as_percent_of_their_mean_size": 10.6}, "CCSD(T) against ωB97M-V": {"on_each_member's_sign": {"agree": 6, "disagree": 0}, "on_each_pair's_order": {"agree": 15, "disagree": 0}, "mean_difference": 0.025, "mean_absolute_difference_as_percent_of_the_mean_size": 3.4, "mean_absolute_difference_in_changes_between_members_as_percent_of_their_mean_size": 7.8}}}, {"quantity": "the peak of the total cross section for ionisation by electrons, in Å²", "methods_and_checks": ["The binary-encounter-Bethe (BEB) model, on PySCF's Hartree–Fock orbitals with its threshold moved to DFT's ionisation energy, or on G₀W₀'s levels from ωB97X-D3(BJ). Both have core potentials beyond Ne. On 1 measured peak cross section of a transition metal's compound, BEB on Hartree–Fock's levels is off by 0.30 Å² (2.0%), but that is too few to judge."], "members": [{"member": "MoCl", "BEB on Hartree–Fock's levels": 9.2, "BEB on G₀W₀'s levels": 10.6}, {"member": "MoFCl", "BEB on Hartree–Fock's levels": 8.64, "BEB on G₀W₀'s levels": 10.1}, {"member": "MoF2Cl", "BEB on Hartree–Fock's levels": 8.72, "BEB on G₀W₀'s levels": 10.4}, {"member": "MoF3Cl", "BEB on Hartree–Fock's levels": 9.33, "BEB on G₀W₀'s levels": 11.1}, {"member": "MoF4Cl", "BEB on Hartree–Fock's levels": 9.59, "BEB on G₀W₀'s levels": 11.8}, {"member": "MoF5Cl", "BEB on Hartree–Fock's levels": 10.3, "BEB on G₀W₀'s levels": 12.7}], "agreement": {"BEB on G₀W₀'s levels against BEB on Hartree–Fock's levels": {"on_each_member's_sign": {"agree": 6, "disagree": 0}, "on_each_pair's_order": {"agree": 15, "disagree": 0}, "mean_difference": 1.82, "mean_absolute_difference_as_percent_of_the_mean_size": 19.6, "mean_absolute_difference_in_changes_between_members_as_percent_of_their_mean_size": 66.5}}}, {"quantity": "the mean static electronic polarisability, in Å³", "methods_and_checks": ["ωB97M-V without its VV10 term, in PySCF, with all electrons in x2c-TZVPPall and diffuse functions. The polarisability is the electronic part alone, from the dipole in small static fields. The check that follows covers only the members that are marked as within it. On 16 measured polarisabilities (of hydrides, halides, three metallocenes and OsO4), ωB97M-V is off by a mean of 0.31 Å³ (3.6%), which passes the limit of 6% that was set beforehand, as do its trends."], "members": [{"member": "MoCl", "ωB97M-V": 10.2}, {"member": "MoFCl", "ωB97M-V": 8.49}, {"member": "MoF2Cl", "ωB97M-V": 7.6}, {"member": "MoF3Cl", "ωB97M-V": 7.88}, {"member": "MoF4Cl", "ωB97M-V": 8.5}, {"member": "MoF5Cl", "ωB97M-V": 9.61}]}]}